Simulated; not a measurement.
{"formula": "ScCrRh4Ga2", "space_group": "P4/mmm", "property": "plasma frequency and Fermi velocity", "method": {"name": "r²SCAN", "program": "The DFT code and BoltzTraP2 26.3.1", "known_error": "In our tests on 28 metals, its plasma frequencies missed the measured ones by 13% in the median and were mostly too high, most of all in the magnets Fe and FeSn, at 1.7 and 2.6 times the measured."}, "notes": ["BoltzTraP2 interpolated the bands from 1024 irreducible k-points. The sums over the Fermi surface are at 300 K, without spin–orbit coupling, averaged over magnetic domains. The plasma frequency is Drude's, unscreened. All electrons are taken to have one mean free path λ, which isn't calculated. Correlations that make electrons heavier are left out.", "These are the figures of the magnetic order that is given, and can change much with that order.", "The remaining notes are on the crystal's structure and ground state.", "r²SCAN can give a metal moments that are too large, or that the real one lacks, and can choose the wrong order."], "values": {"plasma_frequency_eV": 1.54, "rms_fermi_velocity_1e5_m_per_s": 1.69, "resistivity_times_mean_free_path_1e-16_ohm_m2": 41.1, "lowest_plasma_frequency_eV": 1.44, "highest_plasma_frequency_eV": 1.58, "resistivity_times_mean_free_path_along_best_axis_1e-16_ohm_m2": 40.7, "resistivity_times_mean_free_path_along_worst_axis_1e-16_ohm_m2": 41.8}, "structure": {"cell": {"a": 4.318, "c": 6.088}, "sites": [["Sc", "1a", 0, 0, 0], ["Cr", "1d", 0.5, 0.5, 0.5], ["Rh", "4i", 0, 0.5, 0.2595], ["Ga", "1b", 0, 0, 0.5], ["Ga", "1c", 0.5, 0.5, 0]], "relaxed_in": "r²SCAN", "starting_structure": "a calculated one from the Open Quantum Materials Database"}, "ground_state": {"method": "r²SCAN", "program": "dft", "energy_above_hull_meV_per_atom": 0, "magnetic_order": "antiferromagnetic"}, "notes_on_the_results": {"notes": ["The plasma frequency is 1.58 eV in the ab plane and 1.44 along c, with a root mean square of 1.54. On their own k-mesh, these sums have 0.45 states per eV and atom at the Fermi level.", "The resistivity times λ is 40.7 × 10⁻¹⁶ Ω m² in the ab plane and 41.8 along c, with a harmonic mean of 41.1."]}, "run_times": {"this_property": ["r²SCAN single point with band energies, 9 runs (16 atoms, 384 k-points, spin-polarised): from 37 s (bands at 64 k-points) to 86 s (bands at 320 k-points) on 16 vCPUs (AMD EPYC), summing to 11 min.", "BoltzTraP2, band interpolation and Boltzmann transport, 4 runs (16 atoms, 16 bands): from 5 s (64 irreducible k-points) to 10 s (1,024 irreducible k-points) on 4 vCPUs (AMD EPYC), summing to 25 s.", "Together these used 2.9 vCPU-hours."]}}